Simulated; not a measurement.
{"formula": "Y6BiSb2As3", "space_group": "C2/m", "property": "plasma frequency and Fermi velocity", "method": {"name": "r²SCAN+rVV10", "program": "The DFT code and BoltzTraP2 26.3.1", "known_error": "In our tests on 28 metals, its plasma frequencies missed the measured ones by 13% in the median and were mostly too high, most of all in the magnets Fe and FeSn, at 1.7 and 2.6 times the measured."}, "notes": ["BoltzTraP2 interpolated the bands from 10432 irreducible k-points. The sums over the Fermi surface are at 300 K, without spin–orbit coupling. The plasma frequency is Drude's, unscreened. All electrons are taken to have one mean free path λ, which isn't calculated. Correlations that make electrons heavier are left out."], "values": {"plasma_frequency_eV": 2.2, "rms_fermi_velocity_1e5_m_per_s": 6.58, "resistivity_times_mean_free_path_1e-16_ohm_m2": 68.2, "lowest_plasma_frequency_eV": 2.12, "highest_plasma_frequency_eV": 2.28, "resistivity_times_mean_free_path_along_best_axis_1e-16_ohm_m2": 63.1, "resistivity_times_mean_free_path_along_worst_axis_1e-16_ohm_m2": 73.3}, "structure": {"cell": {"a": 18.581, "b": 4.228, "c": 8.538, "beta": 104.02}, "sites": [["Y", "4i", 0.1634, 0, 0.5924], ["Y", "4i", 0.1719, 0, 0.0747], ["Y", "4i", 0.4961, 0, 0.2632], ["Bi", "2a", 0, 0, 0], ["Sb", "4i", 0.3335, 0, 0.667], ["As", "2c", 0, 0, 0.5], ["As", "4i", 0.3335, 0, 0.1672]], "relaxed_in": "r²SCAN+rVV10", "starting_structure": "a calculated one from the Alexandria database"}, "ground_state": {"method": "r²SCAN+rVV10", "program": "dft", "energy_above_hull_meV_per_atom": 24, "magnetic_order": "none"}, "notes_on_the_results": {"notes": ["The plasma frequency is 2.28 eV at 8° from [101], 2.20 along b and 2.12 at 21° from c, with a root mean square of 2.20. On their own k-mesh, these sums have 0.12 states per eV and atom at the Fermi level.", "The resistivity times λ is 63.1 × 10⁻¹⁶ Ω m² at 17° from the normal to the bc plane, 69.0 along b and 73.3 at 17° from c, with a harmonic mean of 68.2."]}, "run_times": {"this_property": ["r²SCAN+rVV10 single point with band energies, 17 runs (12 atoms, 135 k-points): from 14 s (bands at 80 k-points) to 85 s (bands at 1,846 k-points) on 16 vCPUs (AMD EPYC), summing to 14 min.", "BoltzTraP2, band interpolation and Boltzmann transport, 4 runs (12 atoms, 5 bands): from 5 s (80 irreducible k-points) to 10 s (1,411 irreducible k-points) on 4 vCPUs (AMD EPYC), summing to 26 s.", "BoltzTraP2, band interpolation and Boltzmann transport, 2 runs (12 atoms, 5 bands): 26 s (3,692 irreducible k-points) and 5.5 min (10,432 irreducible k-points) on 32 vCPUs (AMD EPYC).", "Together these used 7.1 vCPU-hours."]}}